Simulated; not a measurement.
{"formula": "Mg6ZnIn5", "space_group": "P2/m", "property": "relaxed structure and formation energy", "method": {"name": "r²SCAN", "program": "dft", "known_error": "On alloys and other crystals with few anions or none in our tests, it missed measured formation enthalpies by 0.05 eV per atom and volumes by 1.5% on average. Its competing phases and elements may have used one too. Put on one zero, their energies agreed within 0.13 meV per atom in nine of ten, but about one magnetic run in fifty ended in another state."}, "notes": ["A learned potential took the relaxation's first steps, and DFT finished it. No distortion of lower symmetry was looked for, except any that an order of spins or orbitals brings, so the crystal may be unstable against one.", "The hull is built from a list of measured and predicted phases of these elements, in the same method. Most of those were relaxed by a learned potential and then loosely by DFT, which in a few left the potential's cell as it was.", "The states at the Fermi level are averaged over about 0.1 eV.", "A label such as Mg1 counts that element's sites, in the structure's order.", "The formation energy is relative to hcp Mg, hcp Zn and tetragonal In.", "Our list of phases has no other structure of this formula, so none was compared."], "values": {"formation_energy_eV_per_atom": -0.112, "energy_above_hull_meV_per_atom": 27, "cohesive_energy_eV_per_atom": 2.09, "band_gap_eV": 0.0, "states_at_fermi_level_per_eV_per_atom": 0.35, "unenhanced_sommerfeld_coefficient_mJ_per_K2_per_mol_of_atoms": 0.83, "density_g_per_cm3": 4.98, "volume_Å3_per_atom": 21.84, "magnetic_order": "none", "dimensions_of_bonding": 3, "is_polar": false, "nearest_neighbours_Å": {"Mg–Zn": 3.04, "Mg–In": 3.07}, "neighbours": {"Mg1": "6 In (2 at 3.07, 2 at 3.14 and 2 at 3.16 Å), 2 Zn at 3.10 Å and 4 Mg (1 at 3.11, 2 at 3.15 and 1 at 3.25 Å) [cuboctahedron]", "Mg2": "1 Zn at 3.04 Å, 7 In at 3.07 to 3.18 Å and 4 Mg at 3.12 to 3.26 Å [cuboctahedron]", "Zn": "8 Mg (4 at 3.04 and 4 at 3.10 Å) and 4 In (2 at 3.14 and 2 at 3.18 Å) [cuboctahedron]", "In1": "8 Mg (4 at 3.07 and 4 at 3.14 Å), 2 Zn at 3.18 Å and 2 In at 3.21 Å [cuboctahedron]", "In2": "8 Mg (4 at 3.07, 2 at 3.14 and 2 at 3.18 Å), 1 Zn at 3.14 Å and 3 In (2 at 3.18 and 1 at 3.26 Å) [cuboctahedron]", "In3": "8 Mg (2 at 3.12, 2 at 3.15 and 4 at 3.16 Å) and 4 In (1 at 3.13, 2 at 3.18 and 1 at 3.21 Å) [cuboctahedron]"}, "lowest_mixture_of_other_formulas": [{"formula": "MgIn", "space_group": "P4/mmm", "share_of_atoms": 0.75, "formation_energy_eV_per_atom": -0.136, "structure_is_from": "the Materials Project"}, {"formula": "Mg2In", "space_group": "P-62m", "share_of_atoms": 0.125, "formation_energy_eV_per_atom": -0.13, "structure_is_from": "the Materials Project"}, {"formula": "MgZn2", "space_group": "P6_3/mmc", "share_of_atoms": 0.125, "formation_energy_eV_per_atom": -0.165, "structure_is_from": "the Materials Project"}], "energy_above_that_mixture_meV_per_atom": 27}, "structure": {"cell": {"a": 5.372, "b": 6.355, "c": 7.682, "beta": 92.36}, "sites": [["Mg", "2i", 0, 0.2445, 0], ["Mg", "4o", 0.3377, 0.2456, 0.6747], ["Zn", "1d", 0.5, 0, 0], ["In", "1e", 0.5, 0.5, 0], ["In", "2m", 0.1703, 0, 0.3289], ["In", "2n", 0.1668, 0.5, 0.3374]], "relaxed_in": "r²SCAN", "before_relaxation": {"source": "a calculated one from the Alexandria database", "space_group": "P2/m", "cell": {"a": 5.563, "b": 6.307, "c": 7.687, "beta": 91.47}, "sites": [["Mg", "2i", 0, 0.2458, 0], ["Mg", "4o", 0.3372, 0.2456, 0.6747], ["Zn", "1d", 0.5, 0, 0], ["In", "1e", 0.5, 0.5, 0], ["In", "2m", 0.1733, 0, 0.3284], ["In", "2n", 0.168, 0.5, 0.3365]]}}, "notes_on_the_results": {"notes": ["The relaxed crystal is itself among the listed phases, one from Alexandria.", "No moments survive from a start with parallel spins."]}, "run_times": {"relaxation_and_ground_state": ["The learned potential PET-MAD, first guess at the structure, which DFT may not use (12 atoms): 14 s on 4 vCPUs (AMD EPYC).", "r²SCAN single point, 2 runs (12 atoms): 11 s (120 k-points, light settings) and 21 s (36 k-points, spin-polarised) on 4 vCPUs (AMD EPYC).", "r²SCAN single point, 2 runs (12 atoms): 9 s (120 k-points, spin-polarised, light settings) and 11 s (336 k-points) on 16 vCPUs (AMD EPYC).", "r²SCAN relaxation, 2 runs (12 atoms): 18 s (144 k-points, 8 steps) and 19 s (336 k-points, 5 steps) on 16 vCPUs (AMD EPYC).", "r²SCAN single point with band energies (12 atoms, 180 k-points, bands at 256 k-points): 16 s on 16 vCPUs (AMD EPYC).", "Together these used 23 vCPU-minutes."]}}